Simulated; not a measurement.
{"formula": "La5In2Si", "space_group": "Pbam", "property": "electric field gradients and quadrupole couplings", "method": {"name": "r²SCAN", "program": "dft", "known_error": "In our tests on 74 crystals, 83 quadrupole couplings of various elements lay typically 10% from the measured ones, and within 25% four times in five, though small ones can be far off."}, "notes": ["The gradients are for atoms at rest. Vzz is the tensor's principal value of largest size. A coupling is the size of eQVzz/h, for the isotope's tabulated quadrupole moment Q (Stone, IAEA, INDC(NDS)-0833, 2021). A site's number counts its element's sites in the structure's order.", "Spin–orbit coupling is left out, which can move the gradients at and beside In. In our tests it moved some heavy elements' by next to nothing, and Bi's in Bi₂Se₃ by over half.", "At La1, La2, La3 and Si, a coarser mesh of k-points may change the gradient by up to a quarter, or by 0.04 × 10²¹ V/m² where it is small."], "values": {"sites": {"La1": {"Vzz_1e21_V_per_m2": 8.17, "asymmetry": 0.19, "isotope": "139La", "quadrupole_coupling_size_MHz": 40.7, "highest_NQR_line_MHz": 8.69}, "La2": {"Vzz_1e21_V_per_m2": 11.0, "asymmetry": 0.08, "isotope": "139La", "quadrupole_coupling_size_MHz": 54.6, "highest_NQR_line_MHz": 11.7}, "La3": {"Vzz_1e21_V_per_m2": 9.98, "asymmetry": 0.26, "isotope": "139La", "quadrupole_coupling_size_MHz": 49.7, "highest_NQR_line_MHz": 10.6}, "In": {"Vzz_1e21_V_per_m2": 6.1, "asymmetry": 0.59, "Vzz_axis": "at 80° to its shortest bond (to La)", "isotope": "115In", "quadrupole_coupling_size_MHz": 114, "highest_NQR_line_MHz": 18.4}, "Si": {"Vzz_1e21_V_per_m2": 2.25, "asymmetry": 0.52}}}, "structure": {"cell": {"a": 6.98, "b": 13.475, "c": 5.364}, "sites": [["La", "2a", 0, 0, 0], ["La", "4g", 0.1422, 0.2846, 0], ["La", "4h", 0.1459, 0.5851, 0.5], ["In", "4h", 0.1028, 0.8444, 0.5], ["Si", "2c", 0, 0.5, 0]], "relaxed_in": "r²SCAN", "starting_structure": "a calculated one from the Alexandria database"}, "ground_state": {"method": "r²SCAN", "program": "dft", "energy_above_hull_meV_per_atom": 31, "magnetic_order": "none"}, "notes_on_the_results": {"notes": ["By Löwdin's projections, In's p orbital along the axis of Vzz holds 0.76 electrons, and the two across it 0.81 each on average. These counts move charge from anions to cations, so they compare only between sites with like neighbours, and to about 0.03 electron. In our tests an imbalance of under 0.2 electron followed the gradient poorly."]}, "run_times": {"this_property": ["r²SCAN single point with electric field gradients, 2 runs (16 atoms): 19 s (180 k-points) and 27 s (378 k-points) on 16 vCPUs (AMD EPYC).", "r²SCAN single point (16 atoms, 180 k-points): 28 s on 16 vCPUs (AMD EPYC).", "Together these used 20 vCPU-minutes."]}}